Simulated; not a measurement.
{"formula": "LaZnAsN", "space_group": "R3m", "property": "relaxed structure and formation energy", "method": {"name": "r²SCAN", "program": "dft", "known_error": "On compounds other than oxides and halides in our tests, it missed measured formation enthalpies by 0.06 eV per atom and volumes by 1.6% on average. Its competing phases and elements may have used any of our builds. Put on one zero, their energies agreed within 0.13 meV per atom in nine of ten, but about one magnetic run in fifty ended in another state."}, "notes": ["A learned potential took the relaxation's first steps, and DFT finished it. No distortion of lower symmetry was looked for, except any that an order of spins or orbitals brings, so the crystal may be unstable against one.", "The hull is built from a list of measured and predicted phases of these elements, in the same method. Most of those were relaxed by a learned potential and then loosely by DFT, which in a few left the potential's cell as it was.", "The states at the Fermi level are averaged over about 0.1 eV.", "Our list of phases has no other structure of this formula, so none was compared."], "structure": {"cell": {"a": 3.982, "c": 18.141}, "sites": [["La", "3a", 0, 0, 0], ["Zn", "3a", 0, 0, 0.1945], ["As", "3a", 0, 0, 0.8026], ["N", "3a", 0, 0, 0.2999]], "relaxed_in": "r²SCAN", "before_relaxation": {"source": "a calculated one from the Alexandria database", "space_group": "R3m", "cell": {"a": 4.011, "c": 18.145}, "sites": [["La", "3a", 0, 0, 0], ["Zn", "3a", 0, 0, 0.195], ["As", "3a", 0, 0, 0.8023], ["N", "3a", 0, 0, 0.3021]]}}, "values": {"formation_energy_eV_per_atom": -0.873, "energy_above_hull_meV_per_atom": 81, "cohesive_energy_eV_per_atom": 4.14, "band_gap_eV": 0.0, "states_at_fermi_level_per_eV_per_atom": 0.8, "unenhanced_sommerfeld_coefficient_mJ_per_K2_per_mol_of_atoms": 1.89, "density_g_per_cm3": 5.86, "volume_Å3_per_atom": 20.76, "magnetic_order": "none", "dimensions_of_bonding": 3, "is_polar": true, "nearest_neighbours_Å": {"Zn–N": 1.91, "La–N": 2.38, "Zn–As": 2.53}, "neighbours": {"La": "3 N at 2.38 Å, 4 As (3 at 3.37 and 1 at 3.58 Å), 4 Zn (3 at 3.41 and 1 at 3.53 Å) and 6 La at 3.98 Å", "Zn": "1 N at 1.91 Å and 3 As at 2.53 Å [ZnNAs₃ tetrahedron, angles 104 to 115°]", "As": "3 Zn at 2.53 Å and 3 La at 3.37 Å", "N": "1 Zn at 1.91 Å and 3 La at 2.38 Å"}, "shortest_distances_of_other_pairs_Å": {"Zn–Zn": 3.98}, "lowest_mixture_of_other_formulas": [{"formula": "La2Zn2N3", "space_group": "C2/m", "share_of_atoms": 0.35, "formation_energy_eV_per_atom": -0.95, "structure_is_from": "Alexandria"}, {"formula": "LaZn3As3", "space_group": "R-3", "share_of_atoms": 0.35, "formation_energy_eV_per_atom": -0.723, "structure_is_by_analogy": true}, {"formula": "LaAs", "space_group": "Fm-3m", "share_of_atoms": 0.2, "formation_energy_eV_per_atom": -1.838, "structure_is_from": "the Materials Project"}, {"formula": "N2", "space_group": "Pa-3", "share_of_atoms": 0.1, "formation_energy_eV_per_atom": -0.016, "structure_is_from": "the Materials Project"}], "energy_above_that_mixture_meV_per_atom": 81}, "notes_on_the_results": {"notes": ["Through its 4 As and 3 N, La shares a face with 1 Zn, edges with 6 La and 3 Zn, and corners with 6 La and 6 Zn. Through its 3 As and 1 N, Zn shares a face with 1 La, edges with 3 La, and corners with 6 La and 6 Zn (Zn–As–Zn 104°).", "The formation energy is relative to double hcp La, hcp Zn, black As (not its usual form) and N₂ molecules.", "The LaZn₃As₃ in the mixture lies 3 meV per atom below a measured form, which is in space group Pnma (COD 4326722).", "No lower state came from starting with parallel or opposed spins. The first, coarse run had moments, which died in the relaxation."]}, "run_times": {"relaxation_and_ground_state": ["The learned potential PET-MAD, first guess at the structure, which DFT may not use (4 atoms): 10 s on 4 vCPUs (Intel Xeon).", "r²SCAN single point, 8 runs: from 8 s (4 atoms, 108 k-points, spin-polarised) to 40 s (8 atoms, 196 k-points, spin-polarised, light settings) on 4 vCPUs (AMD EPYC), summing to 2.1 min.", "r²SCAN relaxation, 2 runs (4 atoms, 500 k-points, spin-polarised, 6 steps): 42 to 50 s each on 4 vCPUs (AMD EPYC).", "r²SCAN relaxation (4 atoms, 2,916 k-points, 5 steps): 20 s on 16 vCPUs (AMD EPYC).", "r²SCAN single point with band energies (4 atoms, 675 k-points, bands at 266 k-points): 15 s on 4 vCPUs (AMD EPYC).", "Together these used 22 vCPU-minutes."]}}